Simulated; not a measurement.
{"film": "amorphous In–Ga–Zn oxide (In:Ga:Zn = 1:4:1)", "defect": "an oxygen vacancy", "method": "Plane-wave PAW DFT in VASP 6.6.1, with the potentials In_d, Ga_d_GW, Zn, O and H, at 450 eV, in a periodic amorphous cell of about 72 metal atoms, made self-consistent at the one k-point (¼, ¼, ¼). Each run begins with a rough one in PBEsol, which in a charged cell gives a BRMIX warning, as it starts from neutral atoms. Every run is a single point at a structure that r²SCAN relaxed in our DFT code, in a cell that a learned potential had quenched. A defect's structure is a minimum from a search about one site. It needn't be the lowest there, nor its charge the stable one. The cell has one defect for about 100 O, and a uniform background cancels any charge. Its O are matched to the perfect film's by the least movement, which also names any vacant site, and a distance from the defect is from the nearest of that site and its H. r²SCAN and LAK are meta-GGAs, and HSE06 is a screened hybrid. A quadrupole coupling, as NMR sees it, is C_Q = eQV_zz/h, where V_zz is the largest principal value in size of the electric field gradient at the nucleus, with the atoms at rest and no spin. η is that tensor's asymmetry, from 0 to 1, and near 1 the sign of C_Q means little. Q is 2.85783 for ²H, −25.58 for ¹⁷O, 772 for ¹¹⁵In, 107 for ⁷¹Ga and 122 for ⁶⁷Zn, in mb (Pyykkö, Mol. Phys. 116, 1328, 2018), the last good to 8%. The cores are frozen, so their polarisation is left out. The atoms described are any H, any hydroxyl's O, the nearest metal to any H on metal and, where electrons are trapped, the nearby metal or pair of metals whose spheres gain most s electrons in r²SCAN. Beside an H, those must also match the metals that hold the electrons in our DFT code. If that leaves no O or no metal, the most changed one is added, which is that within 4 Å whose 1s level the defect moves most, up or down. In, Ga and Zn count as bonded to O within 2.65, 2.35 and 2.5 Å, and to H within 2.45, 2.2 and 2.25, and H to O within 1.3.", "film's_making": "The film is modelled by 8 cubic, periodic and stoichiometric cells of 174 atoms, with no surface and no hydrogen of their own. A learned potential cooled each from a melt, at 10 K/ps from 1,900 to 700 K, at no pressure. r²SCAN relaxed the cells to zero pressure, though a cube keeps a shear stress of about 1 GPa, and aged them: it put a vacancy (neutral, and +2) or a proton at each O, or a hydride beside each metal atom, relaxed, undid that and relaxed again, and kept any form that was over 0.04 eV lower with no O–O or metal–metal bond. A wider search can still find lower ones. A sputtered or ALD film isn't made so, and its structure may differ.", "known_errors": "Against PySCF's r²SCAN with all electrons in 11 small molecules, the gradients at In, Ga and Zn were on average 10 to 12% too small with the usual potentials, and 2 to 4% with semicore ones, which free the next s and p shells. With either they were about 4% too small at O, and 3% too large at H. In four cells of amorphous InGaZnO₄, semicore potentials raised In's by 10%, Ga's by 9% and Zn's by 4%. No value here is corrected for that. In five defects' cells with the usual potentials, a cutoff of 600 eV or four k-points moved an element's in r²SCAN by under 1% on average. No larger cell was tried, and no second code has repeated a film.", "lab_check": "Against seven measured couplings of Zn, Ga and O in crystalline oxides and hydroxides, r²SCAN's median miss was 20%, which misses our bar of 15%, LAK's 20% and HSE06's 18%. r²SCAN's were 20 to 26% too small at three Ga, 43% at the one Zn, and up to 17% too large at three O. With semicore potentials, which we tried afterwards, its median miss was 18%. We found none at In or H, or in a film.", "series": "Quadrupole couplings: oxygen vacancies in amorphous In–Ga–Zn oxide (In:Ga:Zn = 1:4:1)", "cell": {"name": "cell 7, site 128", "atoms_with_no_defect": "In12 Ga48 Zn12 O102", "side_Å": 12.89, "film's_density_g/cm³": 5.53}, "charge": "+2", "metals_about_the_vacant_site_in_the_perfect_film": "Ga2Zn", "atoms_within_4_Å_of_the_defect_or_described_below,_by_their_numbers_in_this_cell,_xyz_in_Å": "the vacant site: 0.00 0.00 0.00; Ga 34: -1.58 -1.43 -0.21; O 84: -1.63 -0.28 -1.65; Ga 21: -1.30 1.48 -1.30; O 96: 0.87 2.08 0.87; O 105: -0.05 -2.54 -0.15; O 139: -1.79 1.75 0.53; Ga 15: 1.75 -2.13 -0.18; O 121: -2.29 -0.78 1.38; O 73: 2.28 -1.04 1.31; O 114: 0.17 2.23 -1.98; Ga 18: 1.48 2.50 -0.84; O 116: 2.27 -1.17 -1.66; Zn 64: 2.21 1.26 1.91; Ga 42: -0.66 3.03 1.38; Ga 40: -3.18 0.87 1.40; O 95: 3.19 1.95 -0.80; O 100: -2.63 -2.75 -0.87; O 99: 0.31 -2.07 3.38; Ga 48: 2.00 -1.44 3.14", "nuclei": [{"nucleus": "¹⁷O of atom 84", "is": "the most changed O within 4 Å", "neighbours_(and_how_many_O_each_metal_has)": "Ga at 1.83 Å (4 O), Ga at 1.85 Å (4 O), In at 2.24 Å (5 O)", "from_the_defect_Å": 2.34, "in_the_perfect_film": "Ga at 1.85 Å (5 O), Ga at 1.93 Å (5 O), In at 2.11 Å (5 O)", "moved_from_there_Å": 0.24, "in_the_perfect_film_in_r²SCAN": {"C_Q_MHz": 5.15, "η": 0.65}, "C_Q_MHz": {"r²SCAN": 6.1, "LAK": 5.63, "HSE06": 6.37}, "η": {"r²SCAN": 0.15, "LAK": 0.17, "HSE06": 0.14}}, {"nucleus": "⁷¹Ga of atom 34", "is": "the most changed metal within 4 Å", "neighbours": "O at 1.81, 1.85, 1.86 and 1.89 Å; nearest metal In at 2.94 Å", "from_the_defect_Å": 2.14, "in_the_perfect_film": "O at 1.89, 1.90, 1.93, 1.94 and 1.97 Å; nearest metal Ga at 2.79 Å", "moved_from_there_Å": 0.28, "in_the_perfect_film_in_r²SCAN": {"C_Q_MHz": -20.5, "η": 0.56}, "C_Q_MHz": {"r²SCAN": 5.3, "LAK": 5.3, "HSE06": 5.7}, "η": {"r²SCAN": 0.16, "LAK": 0.16, "HSE06": 0.17}}], "other_atoms_within_4_Å": {"columns": "the atom (and its neighbours), its distance from the defect in Å, C_Q in MHz in the perfect film in r²SCAN, the same here in r²SCAN, LAK and HSE06, and η here in r²SCAN", "rows": ["Ga 21 (4 O, was 5 O) 2.36 -23.8 21.7 21.5 22.4 0.83", "O 96 (Ga2Zn) 2.42 2.78 5.13 4.83 5.26 0.32", "O 105 (InGa2) 2.54 4.75 6.21 5.75 6.44 0.28", "O 139 (Ga3) 2.56 6.26 6.32 5.98 6.45 0.36", "Ga 15 (4 O) 2.76 15.7 13.7 13.7 14.3 0.09", "O 121 (Ga3) 2.79 5.52 5.62 5.17 5.87 0.55", "O 73 (InGa2Zn) 2.83 -2.98 -2.75 -2.60 -2.85 0.75", "O 114 (Ga2) 2.99 4.56 4.79 4.47 4.96 0.96", "Ga 18 (4 O) 3.03 -35.9 -32.3 -32.3 -33.9 0.66", "O 116 (Ga2Zn) 3.05 6.29 5.84 5.44 6.02 0.71", "Zn 64 (5 O, was 4 O) 3.18 37.4 -30.5 -31.0 -31.5 0.93", "Ga 42 (5 O) 3.39 11.1 -9.2 -9.3 -9.5 0.71", "Ga 40 (4 O) 3.58 16.2 17.1 17.2 17.6 0.87", "O 95 (Ga2Zn) 3.82 5.14 4.73 4.39 4.91 0.47", "O 100 (InGa2) 3.91 5.08 4.65 4.30 4.88 0.58", "O 99 (Ga3) 3.98 5.09 5.43 5.08 5.61 0.66", "Ga 48 (4 O) 3.99 25.2 -17.0 -17.2 -17.9 0.84"]}, "run_times": ["r²SCAN ground state, with core levels and field gradients, in VASP, 2 runs (173 to 174 atoms): 768 to 881 s each on 16 vCPUs (AMD EPYC, Intel Xeon).", "LAK ground state, with core levels and field gradients, in VASP (173 atoms): 967 s on 16 vCPUs (AMD EPYC).", "HSE06 ground state, with core levels and field gradients, in VASP (173 atoms): 3,677 s on 16 vCPUs (AMD EPYC)."]}